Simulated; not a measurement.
{"formula": "Mn2IBr3", "space_group": "P-3m1", "property": "one free layer's structure and bands, and the energy to peel it off the crystal", "method": {"name": "r²SCAN+U+rVV10 (U = 1.7 eV on Mn), with HSE06 for the gap that is marked so", "program": "dft", "known_error": "Layers with moments or a Hubbard U are all but untested against measurement, and in our tests of r²SCAN+rVV10 on others its exfoliation energies lay within the wide scatter of measurements for three crystals and 35% under the one measurement for a fourth, the gaps of 11 monolayers were on average a fifth narrower than tunnelling spectra give on a substrate (which itself narrows them), and the ionisation energies of three dichalcogenides were within 0.15 eV of the usual values on a substrate, so that with the narrow gaps their affinities came out 0.4 to 0.6 eV too large, while wide-gap BN's ionisation energy was 1.5 eV too small. Those tests were all without HSE06."}, "notes": ["The layer's gap and levels depend on the Hubbard U, and on the program: in our tests on three such layers, two programs' gaps differed by 0.03 to 0.5 eV.", "The layer's other figures leave out spin–orbit coupling.", "The free layer keeps the order of spins that it has within the crystal, though the crystal as a whole is antiferromagnetic, and no other was tried.", "The shortest contact between the crystal's layers is I–Br.", "The layer was relaxed with about 14 Å of vacuum between its images, keeping its symmetry, and wasn't tested for distortions or unstable vibrations. Its cell is converged to about 0.3% by its stress, with any steps made between relaxations in fixed cells.", "The space group and the ground state are the bulk crystal's, as are the sizes of the errors in the later notes, though their warnings about the method hold for the layer too.", "The remaining notes are on the crystal's structure and ground state.", "In our tests on five chlorides and bromides, the gap in r²SCAN with a U was up to 1.5 eV too narrow.", "With spin–orbit coupling a gap in r²SCAN+U+rVV10 is usually too narrow, so it needn't be nearer the real one than the gap without.", "r²SCAN+U+rVV10 can choose the wrong magnetic order, or give one to a crystal that really has none."], "caution": "Some of these results are doubtful; see the notes after them.", "structure": {"free_layer": {"layer_group_in_its_standard_setting": "p-3m1", "cell": {"a": 7.861, "b": 7.861, "gamma": 120.0}, "columns": ["element", "x", "y", "height_Å", "moment_within_its_sphere_μB"], "atoms": [["Mn", 0.0, 0.0, 0.0, 4.59], ["Mn", 0.0, 0.5, 0.0, 4.56], ["Mn", 0.5, 0.0, 0.0, 4.56], ["Mn", 0.5, 0.5, 0.0, 4.56], ["I", 0.6667, 0.3333, -1.789, 0.06], ["I", 0.3333, 0.6667, 1.789, 0.06], ["Br", 0.1672, 0.3345, -1.479, 0.07], ["Br", 0.1672, 0.8328, -1.479, 0.07], ["Br", 0.6655, 0.8328, -1.479, 0.07], ["Br", 0.3345, 0.1672, 1.479, 0.07], ["Br", 0.8328, 0.1672, 1.479, 0.07], ["Br", 0.8328, 0.6655, 1.479, 0.07]], "relaxed_in": "r²SCAN+U+rVV10 (U = 1.7 eV on Mn)"}, "bulk_crystal": {"cell": {"a": 7.861, "c": 6.486}, "sites": [["Mn", "1a", 0, 0, 0], ["Mn", "3e", 0.5, 0, 0], ["I", "2d", "1/3", "2/3", 0.2717], ["Br", "6i", 0.1665, 0.8335, 0.7709]], "relaxed_in": "r²SCAN+U+rVV10 (U = 1.7 eV on Mn)", "starting_structure": "a calculated one from the Alexandria database"}}, "values": {"exfoliation_energy_meV_per_Å2": 12.2, "exfoliation_energy_meV_per_atom": 54, "layer_band_gap_eV": 3.1, "layer_gap_is_direct": true, "layer_least_direct_gap_within_one_spin_eV": 3.93, "layer_valence_top_at": "Γ", "layer_conduction_bottom_at": "Γ", "layer_band_gap_hse06_eV": 3.63, "layer_band_gap_with_spin_orbit_eV": 2.9, "layer_ionisation_energy_eV": 6.45, "layer_electron_affinity_eV": 3.35, "layer_magnetic_order": "ferromagnetic", "layer_net_moment_μB_per_formula_unit": 10.0, "layer_thickness_between_outermost_nuclei_Å": 3.58, "layer_strain_when_freed_percent": 0.0, "layer_spacing_in_the_crystal_Å": 6.49, "shortest_contact_between_layers_Å": 3.96}, "ground_state": {"method": "r²SCAN+U+rVV10", "program": "dft", "energy_above_hull_meV_per_atom": 7, "magnetic_order": "antiferromagnetic"}, "notes_on_the_results": {"notes": ["The edges of the layer's gap belong to opposite spins.", "Where the edges lie is less sure than the gap, since other valleys may come close.", "In HSE06, by the DFT code, at the same positions and without spin–orbit coupling, the layer's gap is 3.63 eV. The crystal's gap in HSE06 is 3.61 eV.", "In the DFT code's r²SCAN+U+rVV10, the layer's gap is 2.90 eV with spin–orbit coupling and 3.10 eV without. The run with the coupling was started with the spins along the layer's normal.", "The remaining notes are on the crystal's structure and ground state.", "The ground state's band edges weren't searched for again with spin–orbit coupling, so its gap with that may be too wide."]}, "run_times": {"this_property": ["r²SCAN+U+rVV10 single point, 6 runs (24 atoms, 3×3×3 k-mesh, spin-polarised): 14 to 39 s each on 16 vCPUs (Intel Xeon), summing to 2.6 min.", "r²SCAN+U+rVV10 single point, 2 runs (12 atoms, 9 k-points, spin-polarised, cell with vacuum): 26 to 30 s each on 4 vCPUs (Intel Xeon).", "r²SCAN+U+rVV10 relaxation in a fixed cell (12 atoms, 9 k-points, spin-polarised, cell with vacuum, 4 steps): 14 s on 16 vCPUs (Intel Xeon).", "r²SCAN+U+rVV10 single point with band energies, 5 runs (12 atoms, 9 k-points, spin-polarised, cell with vacuum): from 12 s (bands at 6 k-points) to 36 s (bands at 37 k-points) on 16 vCPUs, summing to 1.8 min.", "HSE06 single point with band energies (12 atoms, 9 k-points, bands at 3 k-points, spin-polarised, cell with vacuum): 40 s on 32 vCPUs (Intel Xeon).", "HSE06 single point with band energies (24 atoms, 9 k-points, bands at 1 k-point, spin-polarised): 86 s on 16 vCPUs (Intel Xeon).", "r²SCAN+U+rVV10+SOC single point with band energies, 2 runs (12 atoms, 9 k-points, cell with vacuum): 14 s (bands at 6 k-points) and 16 s (with a search for the band edges over many further k-points) on 16 vCPUs (AMD EPYC).", "Together these used 2.2 vCPU-hours."]}}